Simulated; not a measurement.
{"material": "amorphous Ti₀.₈Al₀.₂O₁.₆₃N₀.₁₈ on GaN", "family": "amorphous insulators on GaN and silicon carbide", "design": {"channel": "GaN", "host": "Ti", "guest": "Al", "share": 0.2, "nitrogen": 0.1}, "what": "one periodic stack of amorphous Ti₀.₈Al₀.₂O₁.₆₃N₀.₁₈ and GaN(0001), with two interfaces", "formula": "Al8Ga120Ti32H18N128O73", "method": "Quenched from the melt with the learned potential PET-MAD, and partly relaxed in r²SCAN with the channel's inner planes held. The barriers use this stack's line-up, HSE06 edges for the channel, and dielectric-dependent PBE0 edges for the vibrating glass. The channel is two mirrored halves, whose backs are capped with hydrogen and face each other across a gap.", "check_against_measurements": {"summary": "Barriers for holes were compared with 18 photoemission values from three groups, mostly of simple oxides on GaN. A change of insulator within one group's values was 0.63 eV off, against 1.03 eV for predicting no change, but among the metal oxides alone it was hardly better than predicting no change. Barriers for electrons failed the same check (1.6 eV off, no better than no change), and oxynitrides, the interface's own dipole and the other properties are unchecked.", "properties": {"barrier for holes": {"bar": "missed, with an error in a change of 0.63 eV, where 0.5 was allowed and predicting no change gives 1.03", "least_change_taken_as_resolved": "0.65 eV"}}, "failed": {"barrier for electrons": "an error in a change of 1.63 eV, against a bar of 0.50 and 1.60 for predicting no change"}}, "known_limit": "Against 12 measured cases on GaN and SiC, ten of this method's conduction edges were within about 0.8 eV, as often high as low. MgO's was about 3 eV too low, and that of an oxide of Al and Ti 1.5 eV too high. So a change in the barrier for electrons between insulators was no better than predicting none.", "caveats": ["By our own rule, a cell is partly crystallised if its cations' strongest Bragg peak is over half a perfect crystal's. Glassy ones have 0.15 to 0.4 of it, and some lie between.", "The hybrid's gaps of these glasses can miss those of real films by about 2 eV either way. Silica's is 9.9 eV against a measured 8.9 (Afanas'ev and Stesmans, 2000), and MgO's barriers on GaN are 2.3 eV for holes and 0.1 for electrons, against a measured 1.2 and 2.8 (Supardan and colleagues, 2019)."], "why_null": "On GaN, this method put the conduction edge about 3 eV too low for MgO, and 1.5 eV too high for an oxide of Al and Ti, so it gives no barrier for electrons for insulators like those.", "against_photoemission": "This very pair wasn't compared. In the check's TiO₂ on GaN, the insulator's conduction edge over the channel's valence edge is 0.53 eV above one group's measured value, and the barrier for holes is 0.34 eV above one group's measured value. Nitrogen moves the valence edge, and this design may miss by another amount.", "quench_ps": 13.8, "partly_crystallised": false, "strongest_bragg_peak_of_the_cations": 0.254, "barriers_ev": {"electrons": null, "holes": 0.665}, "r2scan_gap_at_one_k_point_ev": 2.021, "largest_force_left_ev_angstrom": 0.067, "structure_from_learned_potential": {"lattice_angstrom": [[9.567, 5.524, 0.0], [-9.567, 5.524, 0.0], [0.0, 0.0, 46.127]], "sites_fractional": [["Ga", 0.9953, 0.499, 0.6112], ["Ga", 0.1633, 0.8367, 0.6091], ["Ga", 0.9992, 0.0042, 0.6061], ["Ga", 0.1669, 0.3383, 0.6069], ["Ga", 0.3324, 0.669, 0.6089], ["Ga", 0.3301, 0.1705, 0.6061], ["Ga", 0.4987, 0.4984, 0.6097], ["Ga", 0.6623, 0.8343, 0.6098], ["Ga", 0.4984, 0.0031, 0.6061], ["Ga", 0.6635, 0.331, 0.6064], ["Ga", 0.8361, 0.6618, 0.607], ["Ga", 0.8325, 0.1668, 0.6075], ["N", 0.1631, 0.6685, 0.5964], ["N", 0.3301, 0.0019, 0.5941], ["N", 0.1667, 0.1716, 0.5927], ["N", 0.3357, 0.5044, 0.5943], ["N", 0.4979, 0.8352, 0.5941], ["N", 0.498, 0.3354, 0.5935], ["N", 0.6676, 0.6674, 0.5967], ["N", 0.8285, 0.9971, 0.5945], ["N", 0.6653, 0.1653, 0.5934], ["N", 0.8303, 0.492, 0.5927], ["N", 0.9981, 0.8357, 0.5943], ["N", 0.9996, 0.3344, 0.594], ["Ga", 0.1657, 0.6663, 0.5531], ["Ga", 0.3326, 0.9999, 0.5517], ["Ga", 0.167, 0.1679, 0.5511], ["Ga", 0.334, 0.5006, 0.5521], ["Ga", 0.4998, 0.8331, 0.552], ["Ga", 0.5, 0.3342, 0.5516], ["Ga", 0.6666, 0.6667, 0.5529], ["Ga", 0.8321, 0.9994, 0.5521], ["Ga", 0.6669, 0.1667, 0.5515], ["Ga", 0.8336, 0.4984, 0.5514], ["Ga", 0.0001, 0.8337, 0.5519], ["Ga", 0.0, 0.334, 0.5522], ["N", 0.0, 0.5, 0.5381], ["N", 0.1667, 0.8333, 0.5381], ["N", 0.0, 0.0, 0.5381], ["N", 0.1667, 0.3333, 0.5381], ["N", 0.3333, 0.6667, 0.5381], ["N", 0.3333, 0.1667, 0.5381], ["N", 0.5, 0.5, 0.5381], ["N", 0.6667, 0.8333, 0.5381], ["N", 0.5, 0.0, 0.5381], ["N", 0.6667, 0.3333, 0.5381], ["N", 0.8333, 0.6667, 0.5381], ["N", 0.8333, 0.1667, 0.5381], ["Ga", 0.0, 0.5, 0.4957], ["Ga", 0.1667, 0.8333, 0.4957], ["Ga", 0.0, 0.0, 0.4957], ["Ga", 0.1667, 0.3333, 0.4957], ["Ga", 0.3333, 0.6667, 0.4957], ["Ga", 0.3333, 0.1667, 0.4957], ["Ga", 0.5, 0.5, 0.4957], ["Ga", 0.6667, 0.8333, 0.4957], ["Ga", 0.5, 0.0, 0.4957], ["Ga", 0.6667, 0.3333, 0.4957], ["Ga", 0.8333, 0.6667, 0.4957], ["Ga", 0.8333, 0.1667, 0.4957], ["N", 0.1667, 0.6667, 0.4818], ["N", 0.3333, 1.0, 0.4818], ["N", 0.1667, 0.1667, 0.4818], ["N", 0.3333, 0.5, 0.4818], ["N", 0.5, 0.8333, 0.4818], ["N", 0.5, 0.3333, 0.4818], ["N", 0.6667, 0.6667, 0.4818], ["N", 0.8333, 1.0, 0.4818], ["N", 0.6667, 0.1667, 0.4818], ["N", 0.8333, 0.5, 0.4818], ["N", 0.0, 0.8333, 0.4818], ["N", 1.0, 0.3333, 0.4818], ["Ga", 0.1667, 0.6667, 0.4394], ["Ga", 0.3333, 1.0, 0.4394], ["Ga", 0.1667, 0.1667, 0.4394], ["Ga", 0.3333, 0.5, 0.4394], ["Ga", 0.5, 0.8333, 0.4394], ["Ga", 0.5, 0.3333, 0.4394], ["Ga", 0.6667, 0.6667, 0.4394], ["Ga", 0.8333, 1.0, 0.4394], ["Ga", 0.6667, 0.1667, 0.4394], ["Ga", 0.8333, 0.5, 0.4394], ["Ga", 0.0, 0.8333, 0.4394], ["Ga", 1.0, 0.3333, 0.4394], ["N", 0.0, 0.5, 0.4255], ["N", 0.1667, 0.8333, 0.4255], ["N", 0.0, 0.0, 0.4255], ["N", 0.1667, 0.3333, 0.4255], ["N", 0.3333, 0.6667, 0.4255], ["N", 0.3333, 0.1667, 0.4255], ["N", 0.5, 0.5, 0.4255], ["N", 0.6667, 0.8333, 0.4255], ["N", 0.5, 0.0, 0.4255], ["N", 0.6667, 0.3333, 0.4255], ["N", 0.8333, 0.6667, 0.4255], ["N", 0.8333, 0.1667, 0.4255], ["Ga", 0.0, 0.5, 0.383], ["Ga", 0.1667, 0.8333, 0.383], ["Ga", 0.0, 0.0, 0.383], ["Ga", 0.1667, 0.3333, 0.383], ["Ga", 0.3333, 0.6667, 0.383], ["Ga", 0.3333, 0.1667, 0.383], ["Ga", 0.5, 0.5, 0.383], ["Ga", 0.6667, 0.8333, 0.383], ["Ga", 0.5, 0.0, 0.383], ["Ga", 0.6667, 0.3333, 0.383], ["Ga", 0.8333, 0.6667, 0.383], ["Ga", 0.8333, 0.1667, 0.383], ["N", 0.1667, 0.6667, 0.3692], ["N", 0.3333, 1.0, 0.3692], ["N", 0.1667, 0.1667, 0.3692], ["N", 0.3333, 0.5, 0.3692], ["N", 0.5, 0.8333, 0.3692], ["N", 0.5, 0.3333, 0.3692], ["N", 0.6667, 0.6667, 0.3692], ["N", 0.8333, 1.0, 0.3692], ["N", 0.6667, 0.1667, 0.3692], ["N", 0.8333, 0.5, 0.3692], ["N", 0.0, 0.8333, 0.3692], ["N", 1.0, 0.3333, 0.3692], ["H", 0.3333, 1.0, 0.3471], ["H", 0.1667, 0.1667, 0.3471], ["H", 0.3333, 0.5, 0.3471], ["H", 0.5, 0.8333, 0.3471], ["H", 0.6667, 0.6667, 0.3471], ["H", 0.6667, 0.1667, 0.3471], ["H", 0.8333, 0.5, 0.3471], ["H", 0.0, 0.8333, 0.3471], ["H", 1.0, 0.3333, 0.3471], ["Ga", 0.0003, 0.4993, 0.001], ["Ga", 0.1589, 0.8261, 0.9968], ["Ga", 0.9983, 0.9969, 0.9997], ["Ga", 0.1647, 0.3304, 0.9999], ["Ga", 0.3297, 0.6644, 0.0013], ["Ga", 0.3316, 0.1647, 0.0009], ["Ga", 0.4968, 0.4975, 0.9996], ["Ga", 0.6612, 0.8305, 0.0017], ["Ga", 0.4991, 0.0011, 0.0013], ["Ga", 0.6688, 0.3307, 0.9997], ["Ga", 0.8318, 0.6652, 0.0013], ["Ga", 0.8376, 0.1638, 0.9974], ["N", 0.1643, 0.666, 0.0144], ["N", 0.3273, 0.9941, 0.0129], ["N", 0.1647, 0.1639, 0.0143], ["N", 0.3308, 0.4977, 0.0137], ["N", 0.4958, 0.8325, 0.0147], ["N", 0.5029, 0.3336, 0.0139], ["N", 0.6612, 0.6634, 0.0147], ["N", 0.8307, 0.9964, 0.0133], ["N", 0.67, 0.1642, 0.0137], ["N", 0.8322, 0.4978, 0.0141], ["N", 0.0002, 0.8333, 0.0139], ["N", 0.0001, 0.3318, 0.0142], ["Ga", 0.1662, 0.6672, 0.0563], ["Ga", 0.3316, 0.9983, 0.0557], ["Ga", 0.1663, 0.1663, 0.0563], ["Ga", 0.333, 0.4995, 0.0562], ["Ga", 0.4995, 0.8333, 0.0567], ["Ga", 0.5011, 0.3339, 0.0562], ["Ga", 0.6658, 0.666, 0.0565], ["Ga", 0.8335, 0.0003, 0.0559], ["Ga", 0.668, 0.1666, 0.056], ["Ga", 0.8331, 0.4995, 0.0563], ["Ga", 0.001, 0.8339, 0.056], ["Ga", 0.0, 0.3329, 0.0561], ["N", 0.0, 0.5, 0.0702], ["N", 0.1667, 0.8333, 0.0702], ["N", 0.0, 0.0, 0.0702], ["N", 0.1667, 0.3333, 0.0702], ["N", 0.3333, 0.6667, 0.0702], ["N", 0.3333, 0.1667, 0.0702], ["N", 0.5, 0.5, 0.0702], ["N", 0.6667, 0.8333, 0.0702], ["N", 0.5, 0.0, 0.0702], ["N", 0.6667, 0.3333, 0.0702], ["N", 0.8333, 0.6667, 0.0702], ["N", 0.8333, 0.1667, 0.0702], ["Ga", 0.0, 0.5, 0.1126], ["Ga", 0.1667, 0.8333, 0.1126], ["Ga", 0.0, 0.0, 0.1126], ["Ga", 0.1667, 0.3333, 0.1126], ["Ga", 0.3333, 0.6667, 0.1126], ["Ga", 0.3333, 0.1667, 0.1126], ["Ga", 0.5, 0.5, 0.1126], ["Ga", 0.6667, 0.8333, 0.1126], ["Ga", 0.5, 0.0, 0.1126], ["Ga", 0.6667, 0.3333, 0.1126], ["Ga", 0.8333, 0.6667, 0.1126], ["Ga", 0.8333, 0.1667, 0.1126], ["N", 0.1667, 0.6667, 0.1265], ["N", 0.3333, 1.0, 0.1265], ["N", 0.1667, 0.1667, 0.1265], ["N", 0.3333, 0.5, 0.1265], ["N", 0.5, 0.8333, 0.1265], ["N", 0.5, 0.3333, 0.1265], ["N", 0.6667, 0.6667, 0.1265], ["N", 0.8333, 1.0, 0.1265], ["N", 0.6667, 0.1667, 0.1265], ["N", 0.8333, 0.5, 0.1265], ["N", 0.0, 0.8333, 0.1265], ["N", 1.0, 0.3333, 0.1265], ["Ga", 0.1667, 0.6667, 0.1689], ["Ga", 0.3333, 1.0, 0.1689], ["Ga", 0.1667, 0.1667, 0.1689], ["Ga", 0.3333, 0.5, 0.1689], ["Ga", 0.5, 0.8333, 0.1689], ["Ga", 0.5, 0.3333, 0.1689], ["Ga", 0.6667, 0.6667, 0.1689], ["Ga", 0.8333, 1.0, 0.1689], ["Ga", 0.6667, 0.1667, 0.1689], ["Ga", 0.8333, 0.5, 0.1689], ["Ga", 0.0, 0.8333, 0.1689], ["Ga", 1.0, 0.3333, 0.1689], ["N", 0.0, 0.5, 0.1828], ["N", 0.1667, 0.8333, 0.1828], ["N", 0.0, 0.0, 0.1828], ["N", 0.1667, 0.3333, 0.1828], ["N", 0.3333, 0.6667, 0.1828], ["N", 0.3333, 0.1667, 0.1828], ["N", 0.5, 0.5, 0.1828], ["N", 0.6667, 0.8333, 0.1828], ["N", 0.5, 0.0, 0.1828], ["N", 0.6667, 0.3333, 0.1828], ["N", 0.8333, 0.6667, 0.1828], ["N", 0.8333, 0.1667, 0.1828], ["Ga", 0.0, 0.5, 0.2252], ["Ga", 0.1667, 0.8333, 0.2252], ["Ga", 0.0, 0.0, 0.2252], ["Ga", 0.1667, 0.3333, 0.2252], ["Ga", 0.3333, 0.6667, 0.2252], ["Ga", 0.3333, 0.1667, 0.2252], ["Ga", 0.5, 0.5, 0.2252], ["Ga", 0.6667, 0.8333, 0.2252], ["Ga", 0.5, 0.0, 0.2252], ["Ga", 0.6667, 0.3333, 0.2252], ["Ga", 0.8333, 0.6667, 0.2252], ["Ga", 0.8333, 0.1667, 0.2252], ["N", 0.1667, 0.6667, 0.2391], ["N", 0.3333, 1.0, 0.2391], ["N", 0.1667, 0.1667, 0.2391], ["N", 0.3333, 0.5, 0.2391], ["N", 0.5, 0.8333, 0.2391], ["N", 0.5, 0.3333, 0.2391], ["N", 0.6667, 0.6667, 0.2391], ["N", 0.8333, 1.0, 0.2391], ["N", 0.6667, 0.1667, 0.2391], ["N", 0.8333, 0.5, 0.2391], ["N", 0.0, 0.8333, 0.2391], ["N", 1.0, 0.3333, 0.2391], ["H", 0.3333, 1.0, 0.2612], ["H", 0.1667, 0.1667, 0.2612], ["H", 0.3333, 0.5, 0.2612], ["H", 0.5, 0.8333, 0.2612], ["H", 0.6667, 0.6667, 0.2612], ["H", 0.6667, 0.1667, 0.2612], ["H", 0.8333, 0.5, 0.2612], ["H", 0.0, 0.8333, 0.2612], ["H", 1.0, 0.3333, 0.2612], ["Ti", 0.9101, 0.8786, 0.7815], ["Ti", 0.0209, 0.4934, 0.8274], ["Ti", 0.2222, 0.1136, 0.7779], ["O", 0.4874, 0.5062, 0.9585], ["O", 0.8606, 0.0932, 0.896], ["Ti", 0.4645, 0.8601, 0.6687], ["Ti", 0.1922, 0.9442, 0.8313], ["O", 0.6893, 0.3062, 0.9596], ["Ti", 0.4355, 0.9343, 0.886], ["O", 0.391, 0.0622, 0.911], ["O", 0.6229, 0.8538, 0.7506], ["O", 0.3348, 0.2306, 0.749], ["O", 0.2013, 0.2069, 0.912], ["N", 0.3268, 0.9769, 0.86], ["Ti", 0.9758, 0.5202, 0.8894], ["O", 0.6147, 0.8047, 0.9617], ["O", 0.8988, 0.6189, 0.6407], ["O", 0.1644, 0.8776, 0.6486], ["O", 0.4256, 0.5447, 0.7531], ["O", 0.1603, 0.2232, 0.797], ["O", 0.8367, 0.3337, 0.9083], ["Ti", 0.3505, 0.3262, 0.9387], ["O", 0.7815, 0.4353, 0.7468], ["O", 0.3335, 0.8065, 0.9154], ["O", 0.6314, 0.8524, 0.6494], ["O", 0.4553, 0.8325, 0.8531], ["O", 0.3246, 0.1771, 0.6478], ["O", 0.0032, 0.4955, 0.9605], ["O", 0.2026, 0.5561, 0.821], ["O", 0.0302, 0.2121, 0.6922], ["O", 0.7028, 0.8356, 0.8612], ["Ti", 0.681, 0.8032, 0.685], ["Ti", 0.8742, 0.6542, 0.6766], ["O", 0.0135, 0.4591, 0.6492], ["Ti", 0.4718, 0.1726, 0.6653], ["O", 0.3318, 0.7549, 0.751], ["Ti", 0.288, 0.4235, 0.7296], ["Ti", 0.4698, 0.7188, 0.7651], ["O", 0.3238, 0.1069, 0.812], ["Ti", 0.1945, 0.6698, 0.718], ["O", 0.1216, 0.5527, 0.9098], ["Ti", 0.7904, 0.1966, 0.8788], ["O", 0.1146, 0.0099, 0.8556], ["O", 0.8209, 0.9008, 0.7122], ["O", 0.0352, 0.0669, 0.6439], ["Al", 0.4082, 0.1324, 0.7311], ["N", 0.2373, 0.5371, 0.7056], ["Al", 0.7433, 0.9056, 0.8966], ["O", 0.5382, 0.6278, 0.694], ["O", 0.4854, 0.749, 0.8046], ["O", 0.4014, 0.2458, 0.8657], ["Al", 0.8572, 0.3376, 0.9465], ["O", 0.8102, 0.7691, 0.6665], ["O", 0.7367, 0.0778, 0.8378], ["Al", 0.5372, 0.4617, 0.6861], ["Al", 0.2339, 0.8257, 0.7707], ["Al", 0.3359, 0.7309, 0.8253], ["N", 0.0202, 0.0464, 0.7586], ["Ti", 0.6514, 0.8845, 0.8307], ["O", 0.0971, 0.9272, 0.9095], ["Ti", 0.6674, 0.6768, 0.9453], ["O", 0.6412, 0.0645, 0.7804], ["O", 0.2609, 0.8203, 0.8078], ["N", 0.3585, 0.6775, 0.6499], ["O", 0.0855, 0.6816, 0.7527], ["O", 0.1057, 0.0269, 0.697], ["Al", 0.6985, 0.3445, 0.7151], ["Ti", 0.2302, 0.0692, 0.8898], ["Ti", 0.0217, 0.2191, 0.7763], ["O", 0.9126, 0.3543, 0.8567], ["O", 0.1793, 0.3121, 0.9598], ["Ti", 0.1551, 0.1793, 0.6686], ["O", 0.3395, 0.3663, 0.6959], ["Ti", 0.7354, 0.1909, 0.8081], ["N", 0.8168, 0.6825, 0.9619], ["O", 0.9238, 0.5391, 0.8016], ["O", 0.9269, 0.2908, 0.7982], ["Ti", 0.3339, 0.5209, 0.6689], ["O", 0.077, 0.9023, 0.7956], ["N", 0.8879, 0.1938, 0.9572], ["O", 0.0014, 0.0142, 0.9593], ["O", 0.8495, 0.1308, 0.7399], ["O", 0.3516, 0.0476, 0.6965], ["N", 0.3654, 0.1943, 0.961], ["O", 0.72, 0.5166, 0.6945], ["O", 0.6311, 0.2593, 0.8213], ["Ti", 0.9687, 0.0593, 0.7196], ["O", 0.5029, 0.0031, 0.9602], ["Ti", 0.4777, 0.8457, 0.9424], ["O", 0.2969, 0.8068, 0.6928], ["Ti", 0.1761, 0.9002, 0.6858], ["O", 0.9241, 0.6285, 0.9087], ["O", 0.197, 0.3551, 0.6479], ["Ti", 0.6642, 0.0394, 0.7413], ["O", 0.8282, 0.1709, 0.6469], ["O", 0.3178, 0.6823, 0.9613], ["O", 0.4792, 0.0103, 0.6478], ["O", 0.8346, 0.7102, 0.7644], ["O", 0.6173, 0.2969, 0.6452], ["Al", 0.1603, 0.6536, 0.9424], ["Ti", 0.4687, 0.166, 0.8461], ["O", 0.5234, 0.2941, 0.6994], ["Ti", 0.5019, 0.1934, 0.9382], ["O", 0.4861, 0.4851, 0.6498], ["Ti", 0.0229, 0.1625, 0.9395], ["O", 0.7883, 0.8949, 0.8046], ["O", 0.1182, 0.7788, 0.9577], ["O", 0.8209, 0.3233, 0.6955], ["O", 0.0466, 0.6216, 0.8548], ["O", 0.5897, 0.9094, 0.9089], ["O", 0.0411, 0.7182, 0.6991], ["O", 0.1229, 0.3402, 0.7489], ["N", 0.784, 0.7861, 0.9155], ["O", 0.5858, 0.915, 0.699], ["Ti", 0.9478, 0.7802, 0.9293], ["O", 0.5017, 0.3366, 0.9193], ["Ti", 0.9351, 0.305, 0.6714], ["Ti", 0.8983, 0.5853, 0.766], ["O", 0.2895, 0.9888, 0.7549], ["O", 0.586, 0.1575, 0.7317], ["O", 0.5983, 0.1264, 0.8758]]}, "structure_after_r2scan": {"lattice_angstrom": [[9.567, 5.524, 0.0], [-9.567, 5.524, 0.0], [0.0, 0.0, 46.127]], "sites_fractional": [["Ga", 0.9972, 0.5007, 0.6116], ["Ga", 0.1649, 0.838, 0.6092], ["Ga", 0.0005, 0.005, 0.6062], ["Ga", 0.1686, 0.3391, 0.6069], ["Ga", 0.3345, 0.6701, 0.6093], ["Ga", 0.3319, 0.1713, 0.6064], ["Ga", 0.501, 0.4999, 0.6098], ["Ga", 0.6646, 0.8359, 0.6098], ["Ga", 0.5001, 0.0044, 0.6064], ["Ga", 0.6653, 0.3324, 0.6065], ["Ga", 0.8387, 0.6631, 0.6072], ["Ga", 0.8344, 0.1685, 0.6078], ["N", 0.165, 0.6697, 0.5965], ["N", 0.3321, 0.0032, 0.5942], ["N", 0.1684, 0.1723, 0.5929], ["N", 0.3377, 0.5055, 0.5944], ["N", 0.4998, 0.8367, 0.5943], ["N", 0.4993, 0.3363, 0.5936], ["N", 0.67, 0.6689, 0.5968], ["N", 0.8305, 0.999, 0.5945], ["N", 0.6671, 0.1666, 0.5936], ["N", 0.8321, 0.4935, 0.5929], ["N", 0.0001, 0.8371, 0.5943], ["N", 0.0013, 0.3357, 0.5941], ["Ga", 0.1659, 0.6664, 0.5532], ["Ga", 0.3328, 0.0001, 0.5518], ["Ga", 0.1672, 0.168, 0.5512], ["Ga", 0.3343, 0.5009, 0.5522], ["Ga", 0.4999, 0.8334, 0.5521], ["Ga", 0.5001, 0.3343, 0.5517], ["Ga", 0.6669, 0.667, 0.553], ["Ga", 0.8323, 0.9997, 0.5521], ["Ga", 0.6671, 0.1668, 0.5516], ["Ga", 0.8339, 0.4985, 0.5515], ["Ga", 0.0003, 0.8338, 0.5519], ["Ga", 0.0001, 0.3342, 0.5523], ["N", 0.0, 0.5, 0.5381], ["N", 0.1667, 0.8333, 0.5381], ["N", 0.0, 0.0, 0.5381], ["N", 0.1667, 0.3333, 0.5381], ["N", 0.3333, 0.6667, 0.5381], ["N", 0.3333, 0.1667, 0.5381], ["N", 0.5, 0.5, 0.5381], ["N", 0.6667, 0.8333, 0.5381], ["N", 0.5, 0.0, 0.5381], ["N", 0.6667, 0.3333, 0.5381], ["N", 0.8333, 0.6667, 0.5381], ["N", 0.8333, 0.1667, 0.5381], ["Ga", 0.0, 0.5, 0.4957], ["Ga", 0.1667, 0.8333, 0.4957], ["Ga", 0.0, 0.0, 0.4957], ["Ga", 0.1667, 0.3333, 0.4957], ["Ga", 0.3333, 0.6667, 0.4957], ["Ga", 0.3333, 0.1667, 0.4957], ["Ga", 0.5, 0.5, 0.4957], ["Ga", 0.6667, 0.8333, 0.4957], ["Ga", 0.5, 0.0, 0.4957], ["Ga", 0.6667, 0.3333, 0.4957], ["Ga", 0.8333, 0.6667, 0.4957], ["Ga", 0.8333, 0.1667, 0.4957], ["N", 0.1667, 0.6667, 0.4818], ["N", 0.3333, 1.0, 0.4818], ["N", 0.1667, 0.1667, 0.4818], ["N", 0.3333, 0.5, 0.4818], ["N", 0.5, 0.8333, 0.4818], ["N", 0.5, 0.3333, 0.4818], ["N", 0.6667, 0.6667, 0.4818], ["N", 0.8333, 1.0, 0.4818], ["N", 0.6667, 0.1667, 0.4818], ["N", 0.8333, 0.5, 0.4818], ["N", 0.0, 0.8333, 0.4818], ["N", 1.0, 0.3333, 0.4818], ["Ga", 0.1667, 0.6667, 0.4394], ["Ga", 0.3333, 1.0, 0.4394], ["Ga", 0.1667, 0.1667, 0.4394], ["Ga", 0.3333, 0.5, 0.4394], ["Ga", 0.5, 0.8333, 0.4394], ["Ga", 0.5, 0.3333, 0.4394], ["Ga", 0.6667, 0.6667, 0.4394], ["Ga", 0.8333, 1.0, 0.4394], ["Ga", 0.6667, 0.1667, 0.4394], ["Ga", 0.8333, 0.5, 0.4394], ["Ga", 0.0, 0.8333, 0.4394], ["Ga", 1.0, 0.3333, 0.4394], ["N", 0.0, 0.5, 0.4255], ["N", 0.1667, 0.8333, 0.4255], ["N", 0.0, 0.0, 0.4255], ["N", 0.1667, 0.3333, 0.4255], ["N", 0.3333, 0.6667, 0.4255], ["N", 0.3333, 0.1667, 0.4255], ["N", 0.5, 0.5, 0.4255], ["N", 0.6667, 0.8333, 0.4255], ["N", 0.5, 0.0, 0.4255], ["N", 0.6667, 0.3333, 0.4255], ["N", 0.8333, 0.6667, 0.4255], ["N", 0.8333, 0.1667, 0.4255], ["Ga", 0.0, 0.5, 0.383], ["Ga", 0.1667, 0.8333, 0.383], ["Ga", 0.0, 0.0, 0.383], ["Ga", 0.1667, 0.3333, 0.383], ["Ga", 0.3333, 0.6667, 0.383], ["Ga", 0.3333, 0.1667, 0.383], ["Ga", 0.5, 0.5, 0.383], ["Ga", 0.6667, 0.8333, 0.383], ["Ga", 0.5, 0.0, 0.383], ["Ga", 0.6667, 0.3333, 0.383], ["Ga", 0.8333, 0.6667, 0.383], ["Ga", 0.8333, 0.1667, 0.383], ["N", 0.1667, 0.6667, 0.3692], ["N", 0.3333, 1.0, 0.3692], ["N", 0.1667, 0.1667, 0.3692], ["N", 0.3333, 0.5, 0.3692], ["N", 0.5, 0.8333, 0.3692], ["N", 0.5, 0.3333, 0.3692], ["N", 0.6667, 0.6667, 0.3692], ["N", 0.8333, 1.0, 0.3692], ["N", 0.6667, 0.1667, 0.3692], ["N", 0.8333, 0.5, 0.3692], ["N", 0.0, 0.8333, 0.3692], ["N", 1.0, 0.3333, 0.3692], ["H", 0.3333, 1.0, 0.3471], ["H", 0.1667, 0.1667, 0.3471], ["H", 0.3333, 0.5, 0.3471], ["H", 0.5, 0.8333, 0.3471], ["H", 0.6667, 0.6667, 0.3471], ["H", 0.6667, 0.1667, 0.3471], ["H", 0.8333, 0.5, 0.3471], ["H", 0.0, 0.8333, 0.3471], ["H", 1.0, 0.3333, 0.3471], ["Ga", 0.0012, 0.4989, 0.0013], ["Ga", 0.1596, 0.8258, 0.997], ["Ga", 0.9995, 0.9974, 0.9998], ["Ga", 0.1661, 0.3306, 0.9999], ["Ga", 0.3306, 0.6645, 0.0015], ["Ga", 0.3329, 0.1645, 0.0007], ["Ga", 0.4979, 0.4976, 0.9996], ["Ga", 0.6618, 0.8299, 0.0017], ["Ga", 0.5001, 0.0005, 0.0013], ["Ga", 0.6697, 0.3304, 0.9999], ["Ga", 0.8325, 0.6654, 0.0012], ["Ga", 0.8389, 0.1638, 0.9977], ["N", 0.1651, 0.6659, 0.0144], ["N", 0.3285, 0.9938, 0.0129], ["N", 0.1661, 0.1642, 0.0142], ["N", 0.3321, 0.498, 0.0137], ["N", 0.4969, 0.8324, 0.0148], ["N", 0.504, 0.3337, 0.0138], ["N", 0.6624, 0.6635, 0.0147], ["N", 0.8317, 0.9961, 0.0133], ["N", 0.6707, 0.164, 0.0137], ["N", 0.8332, 0.4979, 0.014], ["N", 0.0012, 0.8334, 0.0139], ["N", 0.0016, 0.3317, 0.0143], ["Ga", 0.1662, 0.6672, 0.0563], ["Ga", 0.3317, 0.9983, 0.0557], ["Ga", 0.1665, 0.1664, 0.0562], ["Ga", 0.333, 0.4994, 0.0561], ["Ga", 0.4995, 0.8334, 0.0567], ["Ga", 0.5012, 0.334, 0.0561], ["Ga", 0.6658, 0.6659, 0.0565], ["Ga", 0.8335, 0.0002, 0.0559], ["Ga", 0.668, 0.1666, 0.056], ["Ga", 0.8331, 0.4995, 0.0563], ["Ga", 0.0011, 0.834, 0.056], ["Ga", 0.0003, 0.3329, 0.0562], ["N", 0.0, 0.5, 0.0702], ["N", 0.1667, 0.8333, 0.0702], ["N", 0.0, 0.0, 0.0702], ["N", 0.1667, 0.3333, 0.0702], ["N", 0.3333, 0.6667, 0.0702], ["N", 0.3333, 0.1667, 0.0702], ["N", 0.5, 0.5, 0.0702], ["N", 0.6667, 0.8333, 0.0702], ["N", 0.5, 0.0, 0.0702], ["N", 0.6667, 0.3333, 0.0702], ["N", 0.8333, 0.6667, 0.0702], ["N", 0.8333, 0.1667, 0.0702], ["Ga", 0.0, 0.5, 0.1126], ["Ga", 0.1667, 0.8333, 0.1126], ["Ga", 0.0, 0.0, 0.1126], ["Ga", 0.1667, 0.3333, 0.1126], ["Ga", 0.3333, 0.6667, 0.1126], ["Ga", 0.3333, 0.1667, 0.1126], ["Ga", 0.5, 0.5, 0.1126], ["Ga", 0.6667, 0.8333, 0.1126], ["Ga", 0.5, 0.0, 0.1126], ["Ga", 0.6667, 0.3333, 0.1126], ["Ga", 0.8333, 0.6667, 0.1126], ["Ga", 0.8333, 0.1667, 0.1126], ["N", 0.1667, 0.6667, 0.1265], ["N", 0.3333, 1.0, 0.1265], ["N", 0.1667, 0.1667, 0.1265], ["N", 0.3333, 0.5, 0.1265], ["N", 0.5, 0.8333, 0.1265], ["N", 0.5, 0.3333, 0.1265], ["N", 0.6667, 0.6667, 0.1265], ["N", 0.8333, 1.0, 0.1265], ["N", 0.6667, 0.1667, 0.1265], ["N", 0.8333, 0.5, 0.1265], ["N", 0.0, 0.8333, 0.1265], ["N", 1.0, 0.3333, 0.1265], ["Ga", 0.1667, 0.6667, 0.1689], ["Ga", 0.3333, 1.0, 0.1689], ["Ga", 0.1667, 0.1667, 0.1689], ["Ga", 0.3333, 0.5, 0.1689], ["Ga", 0.5, 0.8333, 0.1689], ["Ga", 0.5, 0.3333, 0.1689], ["Ga", 0.6667, 0.6667, 0.1689], ["Ga", 0.8333, 1.0, 0.1689], ["Ga", 0.6667, 0.1667, 0.1689], ["Ga", 0.8333, 0.5, 0.1689], ["Ga", 0.0, 0.8333, 0.1689], ["Ga", 1.0, 0.3333, 0.1689], ["N", 0.0, 0.5, 0.1828], ["N", 0.1667, 0.8333, 0.1828], ["N", 0.0, 0.0, 0.1828], ["N", 0.1667, 0.3333, 0.1828], ["N", 0.3333, 0.6667, 0.1828], ["N", 0.3333, 0.1667, 0.1828], ["N", 0.5, 0.5, 0.1828], ["N", 0.6667, 0.8333, 0.1828], ["N", 0.5, 0.0, 0.1828], ["N", 0.6667, 0.3333, 0.1828], ["N", 0.8333, 0.6667, 0.1828], ["N", 0.8333, 0.1667, 0.1828], ["Ga", 0.0, 0.5, 0.2252], ["Ga", 0.1667, 0.8333, 0.2252], ["Ga", 0.0, 0.0, 0.2252], ["Ga", 0.1667, 0.3333, 0.2252], ["Ga", 0.3333, 0.6667, 0.2252], ["Ga", 0.3333, 0.1667, 0.2252], ["Ga", 0.5, 0.5, 0.2252], ["Ga", 0.6667, 0.8333, 0.2252], ["Ga", 0.5, 0.0, 0.2252], ["Ga", 0.6667, 0.3333, 0.2252], ["Ga", 0.8333, 0.6667, 0.2252], ["Ga", 0.8333, 0.1667, 0.2252], ["N", 0.1667, 0.6667, 0.2391], ["N", 0.3333, 1.0, 0.2391], ["N", 0.1667, 0.1667, 0.2391], ["N", 0.3333, 0.5, 0.2391], ["N", 0.5, 0.8333, 0.2391], ["N", 0.5, 0.3333, 0.2391], ["N", 0.6667, 0.6667, 0.2391], ["N", 0.8333, 1.0, 0.2391], ["N", 0.6667, 0.1667, 0.2391], ["N", 0.8333, 0.5, 0.2391], ["N", 0.0, 0.8333, 0.2391], ["N", 1.0, 0.3333, 0.2391], ["H", 0.3333, 1.0, 0.2612], ["H", 0.1667, 0.1667, 0.2612], ["H", 0.3333, 0.5, 0.2612], ["H", 0.5, 0.8333, 0.2612], ["H", 0.6667, 0.6667, 0.2612], ["H", 0.6667, 0.1667, 0.2612], ["H", 0.8333, 0.5, 0.2612], ["H", 0.0, 0.8333, 0.2612], ["H", 1.0, 0.3333, 0.2612], ["Ti", 0.9212, 0.8833, 0.782], ["Ti", 0.0322, 0.4975, 0.8279], ["Ti", 0.2341, 0.1194, 0.7779], ["O", 0.4893, 0.5061, 0.9587], ["O", 0.8674, 0.0954, 0.8965], ["Ti", 0.473, 0.8641, 0.6688], ["Ti", 0.2039, 0.9496, 0.8316], ["O", 0.6925, 0.3056, 0.9597], ["Ti", 0.4455, 0.9388, 0.8865], ["O", 0.3982, 0.0629, 0.911], ["O", 0.6308, 0.8633, 0.7509], ["O", 0.3492, 0.2353, 0.7496], ["O", 0.2059, 0.2091, 0.9119], ["N", 0.3353, 0.9794, 0.8602], ["Ti", 0.9819, 0.5214, 0.8896], ["O", 0.6166, 0.8018, 0.9618], ["O", 0.906, 0.6236, 0.6407], ["O", 0.1696, 0.8815, 0.6486], ["O", 0.4351, 0.5514, 0.754], ["O", 0.1772, 0.2321, 0.7974], ["O", 0.8428, 0.3359, 0.9085], ["Ti", 0.3531, 0.3248, 0.9389], ["O", 0.7872, 0.4377, 0.7471], ["O", 0.3406, 0.8071, 0.9149], ["O", 0.6369, 0.8563, 0.6493], ["O", 0.4686, 0.8394, 0.8527], ["O", 0.3288, 0.1803, 0.6481], ["O", 0.0047, 0.4948, 0.9608], ["O", 0.2145, 0.561, 0.8221], ["O", 0.0381, 0.2181, 0.692], ["O", 0.7133, 0.8398, 0.8611], ["Ti", 0.6918, 0.8123, 0.6853], ["Ti", 0.883, 0.6614, 0.6767], ["O", 0.02, 0.4612, 0.6494], ["Ti", 0.4782, 0.178, 0.6655], ["O", 0.3382, 0.7623, 0.7516], ["Ti", 0.2993, 0.4339, 0.7299], ["Ti", 0.4768, 0.7261, 0.765], ["O", 0.3363, 0.1116, 0.8125], ["Ti", 0.2054, 0.6776, 0.7188], ["O", 0.1271, 0.553, 0.9101], ["Ti", 0.7991, 0.2, 0.8789], ["O", 0.1235, 0.0163, 0.8556], ["O", 0.8319, 0.9096, 0.713], ["O", 0.0343, 0.063, 0.6443], ["Al", 0.4162, 0.1338, 0.7317], ["N", 0.2484, 0.5457, 0.706], ["Al", 0.7494, 0.9079, 0.8967], ["O", 0.5543, 0.6383, 0.6947], ["O", 0.4953, 0.7558, 0.8042], ["O", 0.41, 0.2494, 0.8662], ["Al", 0.8602, 0.337, 0.9466], ["O", 0.8214, 0.7776, 0.6668], ["O", 0.7455, 0.0824, 0.8383], ["Al", 0.5474, 0.4707, 0.6862], ["Al", 0.2346, 0.8286, 0.7716], ["Al", 0.3474, 0.7365, 0.8255], ["N", 0.0338, 0.0524, 0.7593], ["Ti", 0.6605, 0.8896, 0.831], ["O", 0.1051, 0.9301, 0.91], ["Ti", 0.6711, 0.6761, 0.9448], ["O", 0.6539, 0.0745, 0.7812], ["O", 0.2688, 0.8225, 0.8082], ["N", 0.3636, 0.6796, 0.6502], ["O", 0.0904, 0.6836, 0.753], ["O", 0.1173, 0.036, 0.6974], ["Al", 0.7057, 0.3495, 0.715], ["Ti", 0.2361, 0.0719, 0.8894], ["Ti", 0.0368, 0.2255, 0.7772], ["O", 0.9233, 0.3564, 0.8569], ["O", 0.1825, 0.3115, 0.96], ["Ti", 0.1566, 0.1773, 0.6682], ["O", 0.3525, 0.3785, 0.6964], ["Ti", 0.7502, 0.2003, 0.8089], ["N", 0.8198, 0.6839, 0.9617], ["O", 0.9308, 0.54, 0.8021], ["O", 0.9425, 0.2969, 0.7994], ["Ti", 0.3354, 0.52, 0.6682], ["O", 0.0891, 0.9041, 0.7956], ["N", 0.8906, 0.1929, 0.9575], ["O", 0.0046, 0.0138, 0.9593], ["O", 0.8612, 0.1386, 0.7407], ["O", 0.3615, 0.0539, 0.6968], ["N", 0.3673, 0.1917, 0.9609], ["O", 0.7296, 0.5231, 0.6948], ["O", 0.6456, 0.2662, 0.8229], ["Ti", 0.9779, 0.069, 0.7207], ["O", 0.5054, 0.0011, 0.9603], ["Ti", 0.4798, 0.8438, 0.9425], ["O", 0.3044, 0.8127, 0.6928], ["Ti", 0.1848, 0.9064, 0.6858], ["O", 0.9315, 0.6303, 0.9092], ["O", 0.2011, 0.3554, 0.6476], ["Ti", 0.6756, 0.0482, 0.7423], ["O", 0.8323, 0.172, 0.6471], ["O", 0.3185, 0.6833, 0.9615], ["O", 0.4836, 0.0135, 0.6479], ["O", 0.8423, 0.7135, 0.7655], ["O", 0.6236, 0.3019, 0.6453], ["Al", 0.1594, 0.6513, 0.9428], ["Ti", 0.4775, 0.1704, 0.8463], ["O", 0.5324, 0.3006, 0.6991], ["Ti", 0.5074, 0.1952, 0.938], ["O", 0.4914, 0.4906, 0.65], ["Ti", 0.0249, 0.1615, 0.9397], ["O", 0.8012, 0.904, 0.8046], ["O", 0.1191, 0.7779, 0.9578], ["O", 0.8267, 0.3251, 0.6958], ["O", 0.0526, 0.6234, 0.8553], ["O", 0.5956, 0.9087, 0.9091], ["O", 0.049, 0.7277, 0.6994], ["O", 0.1329, 0.3422, 0.7486], ["N", 0.7899, 0.7886, 0.9156], ["O", 0.5947, 0.9205, 0.6988], ["Ti", 0.9551, 0.7835, 0.9292], ["O", 0.506, 0.3381, 0.9195], ["Ti", 0.9398, 0.3067, 0.6715], ["Ti", 0.904, 0.587, 0.7666], ["O", 0.2959, 0.9911, 0.7549], ["O", 0.594, 0.1628, 0.732], ["O", 0.6074, 0.1302, 0.8767]]}, "definitions": "The barrier for holes is the channel's valence edge less the insulator's, and that for electrons is the insulator's conduction edge less the channel's. By our own rule, the glass's valence edge passes over one filled level for every 20 anions, which in oxides usually puts it 0.2 to 0.7 eV under the highest, and with nitrogen can put it further. Its conduction edge passes over up to as many empty levels that are spread over fewer than ten atoms.", "run_times": ["r²SCAN and HSE06 on the channel's crystal (4 atoms): 11 s on 16 vCPUs (Intel Xeon).", "melt, quench and vibrations of the glass with PET-MAD, 6 runs (112 atoms): 1,138 to 1,196 s each on 4 vCPUs (Intel Xeon).", "r²SCAN relaxation of the glass in the DFT code, 6 runs (112 atoms): 337 to 763 s each on 16 vCPUs (AMD EPYC, Intel Xeon).", "levels of the glass in the DFT code, once with HSE06 and twice with dielectric-dependent PBE0, 6 runs (112 atoms): 339 to 1,018 s each on 16 vCPUs (AMD EPYC).", "melt and quench of the insulator on the channel with PET-MAD, 10 runs (289 atoms): 732 to 1,384 s each on 16 vCPUs (AMD EPYC, Intel Xeon).", "r²SCAN relaxation of the stack in the DFT code, 10 runs (379 atoms): 357 to 1,357 s each on 16 vCPUs (AMD EPYC, Intel Xeon)."]}